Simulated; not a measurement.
{"material": "amorphous La₂O₃", "defect": "Rh in place of La", "method": "These results are calculated by density functional theory, in the hybrid HSE06 unless a key names another functional. The film is modelled by 6 periodic cells, with no surface, which were chosen from 9 for a low energy and a wide gap. First the learned potential PET-MAD-S 1.6 quenched them from the melt at about 400 K/ps, with springs to keep hot anions from pairing. r²SCAN then aged each by keeping whichever of over 100 local disturbances lowered it, and r²SCAN+rVV10 relaxed it to zero stress. Plain r²SCAN then relaxed its atoms once more. Each site is a random La atom of a cell. The film only relaxes about the defect, and isn't melted or annealed with it, so an impurity that was there during growth may be bonded otherwise. Our plane-wave PAW DFT code relaxed each charge at fixed volume and spin, first in r²SCAN (500 eV) from distorted starts and from the neighbouring charges' structures, and then in HSE06 (450 eV) from the best of those, at Γ. Spin–orbit coupling and zero-point motion are left out. Charged cells have Kumagai and Oba's correction, and vertical levels that of Gake et al., both in our own code, with the film's dielectric constants from perturbation theory in r²SCAN, at Γ in one to three of its cells.", "known_error": "In our tests, mostly on vacancies, H and main-group guests in oxides and nitrides, a site's thermodynamic level in HSE06 moved by 0.05 eV in VASP at the same structures (root mean square), by 0.2 in a cell four times as large, and by 0.2 with 60% more starts, which moved a mean of six sites by 0.1. Most hardly moved, and a few by 1 eV or more. Those starts moved HSE06's vertical levels by 0.4 eV, and formation energies in both HSE06 and r²SCAN by 0.2, apart from two sites in Si₃N₄. Where we compared them, HSE06's gaps of such cells lay from about 1.5 eV under measured ones (SiO₂ and AlN) to about 1 over (Nb₂O₅), so whether a level near an edge is in a real film's gap isn't settled.", "check_against_measurements": "In HSE06, eleven vertical levels in amorphous oxides were 0.9 eV from measured absorption, photoemission and detrapping energies (root mean square), which misses our bar of 0.6, though an absorption also has the attraction that these leave out. The error in a change was 1.2 eV, against 2.1 for predicting none. HSE06's thermodynamic levels in two silicate glasses failed against redox potentials in melts: under 80% of pairs were in order, and changes were worse than predicting none. A melt compensates each charge and these cells don't, and the errors follow the defect's charge, by about 1 eV for each unit.", "definitions": "A level is the Fermi level at which two relaxed charges are equal in energy, whatever barrier lies between them. A vertical level keeps the atoms of its first charge, and has no attraction between electron and hole. Each method's edges are its own highest filled and lowest empty levels of the same cell with nothing added. They can be tail states, and they and the film's own traps can lie on the miscoordinated atoms that a fast quench leaves. U is the level at which a charge gains an electron less that at which it loses one. It is given only at sites where every carrier is on or beside the defect, and the spin on the Rh changes in both steps with no bond between anions made or broken, so its mean needn't be the difference of the mean levels. A carrier counts as spread if under about half of it lies in a sphere of 15 atoms' volume. So small a cell can't hold a shallow, hydrogen-like state. A state with no unpaired electron is spin-restricted. Each method has its own state of each charge, which is the lowest that it found, except that one with a spread carrier has to be 0.7 eV lower to count, and one with a carrier trapped elsewhere 0.5 eV. Charges that weren't tried can be lower, as the film itself can trap further carriers. A bond is any contact within 0.45 Å of the covalent radii's sum that no third atom bridges at over 80°. Formation energies have the Fermi level at the method's own valence edge, and exchange atoms with fcc Rh and double hcp La. They leave out what the glass itself gained, where undoing the defect shows a gain. If the Rh held all the change, its formal valence would be the charge plus 3. An atom's spin or share is that in its Voronoi cell.", "charges_tried": ["+1", "0", "−1", "−2"], "site": "3 of 6", "place_angstrom": [4.17, 1.62, 1.96], "bonds_of_the_La_that_was_there_in_r2scan": "O at 2.32, O at 2.36, O at 2.38, O at 2.38, O at 2.41, O at 2.83 Å", "the_host_cells_atoms_by_number_of_bonds_in_r2scan": {"La": {"5": 4, "6": 26, "7": 11, "8": 1}, "O": {"3": 3, "4": 49, "5": 10, "6": 1}}, "structure_before_relaxing_made_from_the_r2scan_host": {"lattice_angstrom": [[12.016, 0.162, -0.108], [0.164, 12.496, -0.089], [-0.107, -0.09, 12.37]], "positions_angstrom": {"La1": [8.09, 1.04, 2.44], "La2": [10.42, 8.41, 5.29], "La3": [-0.1, 2.39, 2.33], "La4": [3.98, 11.62, 10.92], "La5": [6.99, 3.82, 8.95], "La6": [6.84, 1.63, 11.67], "La7": [10.46, 0.33, 5.22], "La8": [6.87, 6.96, 11.58], "La9": [8.24, 8.17, 2.29], "La10": [6.95, 2.65, 5.37], "La11": [9.88, 7.03, 9.17], "La12": [1.73, 8.96, 7.64], "La13": [0.61, 5.46, 6.5], "La14": [4.09, 5.59, 7.23], "La15": [5.44, 10.59, 2.0], "La16": [4.31, 4.54, 11.42], "La17": [10.5, 10.83, 1.85], "La18": [5.06, 8.24, 4.88], "La19": [2.74, 5.06, 3.24], "La20": [1.53, 2.1, 5.25], "La21": [10.28, 0.56, 11.14], "La22": [1.36, 2.12, 11.33], "La23": [0.82, 9.83, 11.17], "La24": [10.09, 4.97, 3.71], "La25": [1.81, 8.53, 3.94], "La26": [10.39, 3.1, 8.25], "La27": [7.29, 0.26, 8.06], "La28": [10.23, 10.38, 8.37], "La29": [7.69, 10.49, 11.68], "La30": [0.91, -0.04, 8.38], "La31": [6.61, 9.13, 8.41], "La32": [3.94, 2.12, 8.11], "La33": [3.46, 7.8, 0.71], "La34": [1.84, 11.6, 1.88], "La35": [6.62, 4.45, 1.97], "La36": [7.77, 6.21, 6.21], "La37": [7.89, 10.69, 4.97], "La38": [4.38, 11.75, 5.57], "La39": [9.56, 4.2, 12.11], "La40": [11.58, 7.22, 1.03], "La41": [1.01, 6.06, 10.17], "O42": [9.82, 9.05, 0.65], "O43": [1.26, 7.61, 11.94], "O44": [11.86, 8.51, 9.18], "O45": [8.92, 2.59, 10.29], "O46": [5.72, 7.41, 7.06], "O47": [6.34, 10.86, 6.94], "O48": [0.58, 9.56, 2.28], "O49": [10.22, 6.06, 5.81], "O50": [6.15, 2.35, 3.12], "O51": [3.91, 8.79, 2.81], "O52": [0.32, 0.38, 3.64], "O53": [2.62, 3.73, 6.58], "O54": [11.26, 2.4, 12.38], "O55": [11.62, 11.53, 9.78], "O56": [3.37, 6.47, 4.98], "O57": [8.02, 0.51, 4.67], "O58": [4.53, 4.22, 9.1], "O59": [2.13, 6.62, 8.14], "O60": [2.72, 0.95, 9.76], "O61": [5.93, 1.59, 9.54], "O62": [8.09, 8.43, 10.17], "O63": [5.25, 2.86, 0.33], "O64": [6.81, 4.64, 11.18], "O65": [5.87, 10.48, 10.16], "O66": [5.72, 10.38, 4.26], "O67": [11.59, 5.16, 8.44], "O68": [8.32, 2.35, 7.31], "O69": [7.88, 10.73, 2.4], "O70": [11.08, 4.86, 1.6], "O71": [0.34, 4.13, 4.52], "O72": [11.8, 1.82, 9.55], "O73": [8.12, 6.11, 1.14], "O74": [1.67, 6.81, 2.33], "O75": [3.26, 9.58, 5.79], "O76": [7.74, 4.77, 4.2], "O77": [6.17, 4.46, 6.73], "O78": [0.59, 7.74, 5.82], "O79": [8.89, 12.37, 12.69], "O80": [10.71, 6.13, 11.22], "O81": [5.46, 1.21, 6.56], "O82": [3.86, 12.18, 3.16], "O83": [8.54, 5.4, 8.36], "O84": [1.99, 4.29, 11.29], "O85": [2.57, 0.61, 6.73], "O86": [9.27, 11.73, 6.82], "O87": [14.35, 10.63, 9.37], "O88": [2.57, 0.74, 0.43], "O89": [5.75, -0.14, 0.42], "O90": [3.02, 10.16, 12.54], "O91": [4.43, 5.47, 1.65], "O92": [7.6, 8.12, 4.58], "O93": [12.02, 11.83, 0.25], "O94": [8.65, 11.66, 9.81], "O95": [4.6, 6.82, 11.29], "O96": [10.21, 10.54, 4.2], "O97": [9.96, 2.22, 3.42], "O98": [6.44, 8.77, 0.72], "O99": [10.35, 7.37, 3.17], "O100": [0.09, 10.6, 7.09], "O101": [2.34, 2.74, 2.95], "O102": [8.15, 2.97, 0.99], "O103": [11.69, 1.76, 6.62], "O104": [8.92, 8.48, 7.31], "Rh105": [4.17, 1.62, 1.96]}}, "gap_in_hse06_ev": 4.67, "gap_in_r2scan_ev": 3.67, "levels": [{"charges": "+1/0", "above_valence_edge_in_hse06_ev": 2.0, "below_conduction_edge_in_hse06_ev": 2.67, "above_valence_edge_in_r2scan_ev": 1.41}, {"charges": "0/−1", "above_valence_edge_in_hse06_ev": 2.31, "below_conduction_edge_in_hse06_ev": 2.36, "above_valence_edge_in_r2scan_ev": 1.76}, {"charges": "−1/−2", "above_valence_edge_in_hse06_ev": 3.03, "below_conduction_edge_in_hse06_ev": 1.64, "above_valence_edge_in_r2scan_ev": 2.11}], "vertical_levels": [{"from_charge": "+1", "to_charge": "0", "above_valence_edge_in_hse06_ev": 3.17, "below_conduction_edge_in_hse06_ev": 1.5}, {"from_charge": "0", "to_charge": "+1", "above_valence_edge_in_hse06_ev": 0.9, "below_conduction_edge_in_hse06_ev": 3.77}, {"from_charge": "0", "to_charge": "−1", "above_valence_edge_in_hse06_ev": 3.98, "below_conduction_edge_in_hse06_ev": 0.68}, {"from_charge": "−1", "to_charge": "0", "above_valence_edge_in_hse06_ev": 1.27, "below_conduction_edge_in_hse06_ev": 3.39}, {"from_charge": "−1", "to_charge": "−2", "above_valence_edge_in_hse06_ev": 4.36, "below_conduction_edge_in_hse06_ev": 0.3}, {"from_charge": "−2", "to_charge": "−1", "above_valence_edge_in_hse06_ev": 1.79, "below_conduction_edge_in_hse06_ev": 2.87}], "u_by_charge_in_hse06_ev": {"0": 0.31, "−1": 0.72}, "states_in_hse06": [{"charge": "+1", "unpaired_electrons": 1, "carriers": "on or beside the defect", "lowest_of_the_charges_tried_at_fermi_levels": "below 2.00 eV", "formation_energy_in_r2scan_ev": 6.16, "correction_included_in_hse06_ev": -0.05, "bonds_of_the_added_Rh": "O at 1.85, O at 1.94, O at 1.95, O at 2.04, O at 2.16 Å", "atoms_with_most_spin": [{"atom": "Rh105", "spin": 0.63}, {"atom": "O101", "spin": 0.14, "from_the_added_atom_angstrom": 1.9, "bonds": "Rh at 1.85, La at 2.39, La at 2.55 Å"}, {"atom": "O82", "spin": 0.13, "from_the_added_atom_angstrom": 1.9, "bonds": "Rh at 1.94, La at 2.48, La at 2.56, La at 2.81 Å"}], "other_minima": [{"uncorrected_energy_over_this_in_hse06_ev": 0.12, "unpaired_electrons": 1}, {"uncorrected_energy_over_this_in_hse06_ev": 0.52, "unpaired_electrons": 3}], "unpaired_electrons_tried_in_either_method": [1, 3, 5], "starts": {"HSE06": 4, "r²SCAN": 17}, "largest_force_ev_per_angstrom": 0.016, "relaxed_positions_of_atoms_that_moved_over_0.15_angstrom": {"La1": [7.96, 0.84, 2.43], "La3": [-0.12, 2.22, 2.33], "La4": [4.16, 11.48, 10.7], "La6": [6.75, 1.61, 11.79], "La7": [10.6, 0.11, 5.27], "La10": [6.83, 2.56, 5.4], "La17": [10.66, 11.0, 1.86], "La20": [1.64, 2.12, 5.37], "La31": [6.75, 9.03, 8.29], "La32": [3.94, 2.12, 8.27], "La34": [2.04, 11.85, 1.92], "O42": [9.97, 9.12, 0.73], "O48": [0.74, 9.97, 2.52], "O50": [5.96, 2.21, 3.11], "O52": [0.77, 0.56, 3.84], "O53": [2.56, 3.82, 6.78], "O60": [2.74, 0.95, 9.96], "O62": [8.03, 8.23, 10.19], "O63": [4.96, 2.7, 0.67], "O64": [6.69, 4.48, 11.36], "O65": [5.94, 10.34, 9.97], "O71": [0.39, 3.99, 4.38], "O76": [7.81, 4.56, 4.22], "O79": [8.76, 12.41, 12.52], "O81": [5.43, 1.17, 6.71], "O82": [4.16, 12.6, 2.99], "O85": [2.63, 0.61, 6.89], "O88": [2.21, 1.64, 1.28], "O89": [5.84, -0.38, 0.09], "O90": [3.05, 10.39, 12.49], "O93": [12.21, 12.01, 0.28], "O94": [8.71, 11.56, 9.71], "O97": [10.2, 0.98, 2.91], "O101": [3.3, 2.8, 3.57], "O102": [8.12, 2.94, 1.14], "Rh105": [4.15, 1.84, 2.23]}}, {"charge": "0", "unpaired_electrons": 0, "carriers": "on or beside the defect", "lowest_of_the_charges_tried_at_fermi_levels": "above 2.00 eV and below 2.31 eV", "formation_energy_in_r2scan_ev": 7.58, "bonds_of_the_added_Rh": "O at 1.95, O at 2.03, O at 2.05, O at 2.11, O at 2.22 Å", "other_minima": [{"uncorrected_energy_over_this_in_hse06_ev": 0.06, "unpaired_electrons": 2}, {"uncorrected_energy_over_this_in_hse06_ev": 0.17, "unpaired_electrons": 2}], "unpaired_electrons_tried_in_either_method": [0, 2, 4], "starts": {"HSE06": 7, "r²SCAN": 23}, "largest_force_ev_per_angstrom": 0.032, "relaxed_positions_of_atoms_that_moved_over_0.15_angstrom": {"La1": [7.95, 0.85, 2.42], "La4": [4.14, 11.5, 10.71], "La6": [6.7, 1.65, 11.8], "La7": [10.6, 0.15, 5.26], "La9": [8.31, 8.31, 2.27], "La10": [6.8, 2.56, 5.38], "La17": [10.68, 11.01, 1.88], "La20": [1.69, 2.11, 5.32], "La22": [1.34, 2.22, 11.46], "La23": [0.89, 9.97, 11.23], "La24": [10.12, 5.1, 3.65], "La31": [6.74, 9.05, 8.3], "La32": [3.93, 2.11, 8.27], "La34": [2.07, 11.91, 1.99], "O42": [9.97, 9.14, 0.74], "O48": [0.76, 9.97, 2.52], "O50": [5.99, 2.19, 3.08], "O52": [0.69, 0.56, 3.85], "O53": [2.54, 3.82, 6.79], "O60": [2.73, 0.96, 9.97], "O62": [8.03, 8.25, 10.19], "O63": [4.99, 2.82, 0.64], "O64": [6.72, 4.54, 11.31], "O65": [5.92, 10.36, 9.99], "O69": [7.81, 10.88, 2.4], "O71": [0.34, 3.96, 4.38], "O73": [8.03, 6.18, 1.25], "O76": [7.81, 4.56, 4.22], "O79": [8.73, 12.44, 12.5], "O82": [4.03, 12.55, 3.23], "O85": [2.62, 0.61, 6.9], "O88": [2.17, 1.65, 1.28], "O89": [5.8, -0.34, 0.12], "O90": [3.05, 10.42, 12.5], "O91": [4.45, 5.63, 1.61], "O93": [12.18, 12.02, 0.29], "O94": [8.69, 11.56, 9.71], "O97": [10.17, 1.02, 2.91], "O101": [3.27, 2.79, 3.63], "Rh105": [4.17, 1.82, 2.21]}}, {"charge": "−1", "unpaired_electrons": 1, "carriers": "on or beside the defect", "lowest_of_the_charges_tried_at_fermi_levels": "above 2.31 eV and below 3.03 eV", "formation_energy_in_r2scan_ev": 9.34, "correction_included_in_hse06_ev": 0.16, "bonds_of_the_added_Rh": "O at 1.96, O at 2.02, O at 2.08, O at 2.23 Å", "atoms_with_most_spin": [{"atom": "Rh105", "spin": 0.83}], "other_minima": [{"uncorrected_energy_over_this_in_hse06_ev": 0.08, "unpaired_electrons": 1}, {"uncorrected_energy_over_this_in_hse06_ev": 0.4, "unpaired_electrons": 1}], "unpaired_electrons_tried_in_either_method": [1, 3], "starts": {"HSE06": 3, "r²SCAN": 20}, "largest_force_ev_per_angstrom": 0.043, "relaxed_positions_of_atoms_that_moved_over_0.15_angstrom": {"La1": [7.88, 0.86, 2.41], "La4": [4.16, 11.51, 10.73], "La7": [10.55, 0.2, 5.25], "La9": [8.31, 8.34, 2.27], "La10": [6.73, 2.6, 5.36], "La17": [10.67, 11.08, 1.87], "La20": [1.64, 2.14, 5.39], "La22": [1.32, 2.27, 11.47], "La23": [0.92, 10.02, 11.29], "La24": [10.1, 5.17, 3.65], "La31": [6.73, 9.05, 8.3], "La32": [3.92, 2.08, 8.27], "La34": [2.04, 12.07, 2.03], "O42": [9.98, 9.18, 0.74], "O48": [0.79, 10.06, 2.5], "O50": [5.96, 2.4, 3.07], "O52": [0.61, 0.64, 3.87], "O53": [2.48, 3.81, 6.9], "O56": [3.49, 6.31, 4.91], "O60": [2.71, 0.97, 10.0], "O62": [8.06, 8.26, 10.18], "O63": [5.04, 2.69, 0.43], "O65": [5.89, 10.28, 10.02], "O69": [7.8, 10.89, 2.44], "O71": [0.3, 4.02, 4.41], "O76": [7.82, 4.61, 4.21], "O82": [3.86, 11.97, 3.34], "O85": [2.6, 0.57, 6.92], "O88": [2.03, 1.95, 1.37], "O89": [5.88, -0.41, 0.09], "O90": [3.05, 10.51, 12.54], "O91": [4.44, 5.61, 1.55], "O93": [12.16, 12.09, 0.26], "O97": [10.09, 1.03, 2.92], "O101": [3.21, 2.81, 3.84], "Rh105": [4.08, 2.29, 2.17]}}, {"charge": "−2", "unpaired_electrons": 0, "carriers": "on or beside the defect", "lowest_of_the_charges_tried_at_fermi_levels": "above 3.03 eV", "formation_energy_in_r2scan_ev": 11.44, "correction_included_in_hse06_ev": 0.4, "bonds_of_the_added_Rh": "O at 2.06, O at 2.10, O at 2.16, O at 2.27, La at 3.15 Å", "other_minima": [{"uncorrected_energy_over_this_in_hse06_ev": 0.25, "unpaired_electrons": 0}, {"uncorrected_energy_over_this_in_hse06_ev": 0.69, "unpaired_electrons": 2}], "unpaired_electrons_tried_in_either_method": [0, 2, 4], "starts": {"HSE06": 4, "r²SCAN": 18}, "largest_force_ev_per_angstrom": 0.031, "relaxed_positions_of_atoms_that_moved_over_0.15_angstrom": {"La1": [7.78, 0.76, 2.44], "La2": [10.52, 8.54, 5.36], "La3": [-0.42, 2.37, 2.33], "La4": [4.27, 11.66, 10.71], "La6": [6.76, 1.68, 11.83], "La9": [8.25, 8.37, 2.25], "La10": [6.78, 2.53, 5.42], "La11": [9.83, 6.97, 9.04], "La15": [5.27, 10.57, 1.89], "La17": [10.67, 11.14, 1.86], "La19": [2.68, 4.97, 3.05], "La20": [1.58, 2.09, 5.42], "La22": [1.3, 2.35, 11.59], "La23": [1.1, 10.23, 11.67], "La24": [10.13, 5.31, 3.62], "La25": [1.88, 8.9, 3.65], "La30": [0.93, -0.01, 8.62], "La31": [6.68, 9.03, 8.27], "La32": [3.9, 2.1, 8.28], "La33": [3.46, 7.59, 0.68], "La34": [2.22, 12.53, 2.23], "La35": [6.54, 4.36, 2.07], "La38": [4.18, 11.8, 5.48], "La39": [9.45, 4.32, 12.13], "La40": [11.59, 7.47, 0.92], "La41": [0.98, 6.2, 10.06], "O42": [9.79, 9.28, 0.66], "O43": [1.27, 7.83, 11.8], "O44": [11.71, 8.32, 8.7], "O46": [5.78, 7.3, 6.95], "O48": [0.55, 9.55, 1.85], "O49": [10.33, 6.22, 5.76], "O50": [6.02, 2.29, 3.18], "O51": [4.1, 8.57, 2.65], "O52": [0.44, 0.7, 3.89], "O53": [2.55, 3.77, 6.8], "O54": [11.14, 2.64, 12.35], "O55": [11.68, 11.47, 10.06], "O56": [3.57, 6.15, 4.82], "O60": [2.72, 1.07, 10.12], "O61": [5.88, 1.49, 9.71], "O62": [8.04, 8.26, 10.12], "O63": [5.16, 2.86, 0.58], "O65": [6.03, 10.53, 9.89], "O66": [5.62, 10.51, 4.16], "O68": [8.28, 2.23, 7.39], "O70": [10.96, 4.99, 1.58], "O71": [0.42, 4.09, 4.35], "O73": [7.99, 6.21, 1.21], "O75": [3.39, 9.48, 5.98], "O76": [7.89, 4.62, 4.22], "O78": [0.71, 7.91, 5.62], "O81": [5.42, 1.19, 6.78], "O82": [2.92, 10.94, 3.56], "O83": [8.59, 5.24, 8.22], "O84": [1.99, 4.43, 11.16], "O85": [2.54, 0.57, 7.01], "O86": [9.24, 11.57, 6.83], "O87": [14.44, 10.71, 9.49], "O88": [1.97, 2.44, 1.66], "O89": [5.98, -0.36, 0.15], "O90": [3.2, 10.8, 12.64], "O91": [4.34, 5.55, 1.45], "O93": [12.3, 12.44, 0.49], "O97": [9.95, 1.07, 2.98], "O98": [6.44, 8.91, 0.62], "O99": [10.35, 7.54, 3.14], "O100": [0.12, 10.72, 7.22], "O101": [3.35, 1.26, 4.07], "Rh105": [4.12, 2.25, 2.37]}}]}